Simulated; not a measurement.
{"formula": "La8Ge5Te", "space_group": "I-4", "property": "electric field gradients and quadrupole couplings", "method": {"name": "r²SCAN", "program": "dft", "known_error": "In our tests on 74 crystals, none a known magnet or with a U, 83 quadrupole couplings lay typically 10% from the measured ones, but small ones can be far off, and in four salts with nearly degenerate d orbitals Fe's Mössbauer splittings were mostly 1.6 to 3 times too large."}, "notes": ["The gradients are for atoms at rest. Vzz is the tensor's principal value of largest size. A coupling is the size of eQVzz/h, for the isotope's tabulated quadrupole moment Q (Stone, IAEA, INDC(NDS)-0833, 2021). A site's number counts its element's sites in the structure's order.", "Spin–orbit coupling is left out, which can move the gradients at and beside Te. In our tests it moved some heavy elements' by next to nothing, and Bi's in Bi₂Se₃ by over half.", "The gradients are those of the magnetic state, whose order, uneven filling of the orbitals or slight distortion can give a site a gradient or an asymmetry that the structure's symmetry forbids. Where it makes a site's atoms differ, the largest is given. An NQR line leaves out the hyperfine field of that order, which would split it."], "caution": "Some of these results are doubtful; see the notes after them.", "values": {"sites": {"La1": {"Vzz_1e21_V_per_m2": 4.76, "asymmetry": 0.97, "Vzz_axis": "at 28° to its shortest bond (to Ge)", "isotope": "139La", "quadrupole_coupling_size_MHz": 23.7, "highest_NQR_line_MHz": 4.57}, "La2": {"Vzz_1e21_V_per_m2": -8.62, "asymmetry": 0.68, "Vzz_axis": "at 40° to its shortest bond (to Ge)", "isotope": "139La", "quadrupole_coupling_size_MHz": 42.9, "highest_NQR_line_MHz": 8.75}, "Ge1": {"Vzz_1e21_V_per_m2": 5.1, "asymmetry": 0.0, "isotope": "73Ge", "quadrupole_coupling_size_MHz": 24.2, "highest_NQR_line_MHz": 4.03}, "Ge2": {"Vzz_1e21_V_per_m2": 4.28, "asymmetry": 0.65, "isotope": "73Ge", "quadrupole_coupling_size_MHz": 20.3, "highest_NQR_line_MHz": 3.26}, "Te": {"Vzz_1e21_V_per_m2": 6.35, "asymmetry": 0.0}}}, "structure": {"cell": {"a": 9.462, "c": 9.384}, "sites": [["La", "8g", 0.0659, 0.312, 0.9363], ["La", "8g", 0.0716, 0.1706, 0.3125], ["Ge", "2a", 0, 0, 0], ["Ge", "8g", 0.1293, 0.2492, 0.6243], ["Te", "2c", 0, 0.5, 0.25]], "relaxed_in": "r²SCAN", "starting_structure": "a calculated one from the Alexandria database"}, "ground_state": {"method": "r²SCAN", "program": "dft", "energy_above_hull_meV_per_atom": 20, "magnetic_order": "ferromagnetic", "kind_of_order_is_decided_in_this_method": false}, "notes_on_the_results": {"notes": ["At Ge1, Ge2 and Te, a coarser mesh of k-points may change the gradient by up to a quarter, or by 0.04 × 10²¹ V/m² where it is small.", "Where the asymmetry is near 1, Vzz's sign and axis say little.", "The remaining notes are on the crystal's structure and ground state.", "The magnetic order is undecided, since the lowest states are too close to rank with confidence. DFT often gives a metal weak moments that the real one lacks, so this one's may not be real."]}, "run_times": {"this_property": ["r²SCAN single point with electric field gradients, 2 runs (14 atoms, spin-polarised): 75 s (6×6×6 k-mesh) and 2.5 min (500 k-points) on 16 vCPUs (AMD EPYC)."]}}